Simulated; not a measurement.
{"formula": "Sr2GeS4", "space_group": "Pnma", "property": "relaxed structure and formation energy", "method": {"name": "r²SCAN+rVV10", "program": "dft"}, "notes": ["A learned potential took the relaxation's first steps, and DFT finished it. No distortion of lower symmetry was looked for, except any that an order of spins or orbitals brings, so the crystal may be unstable against one.", "The hull is built from a list of measured and predicted phases of these elements, in the same method. Most of those were relaxed by a learned potential and then loosely by DFT, which in a few left the potential's cell as it was.", "A label such as Sr1 counts that element's sites, in the structure's order.", "The gap in r²SCAN+rVV10 is typically 20 to 30% too narrow, by our tests."], "values": {"formation_energy_eV_per_atom": -1.632, "energy_above_hull_meV_per_atom": 23, "cohesive_energy_eV_per_atom": 4.53, "band_gap_eV": 2.96, "gap_is_direct": true, "least_direct_gap_eV": 2.96, "density_g_per_cm3": 3.14, "volume_Å3_per_atom": 28.42, "magnetic_order": "none", "dimensions_of_bonding": 3, "is_polar": false, "nearest_neighbours_Å": {"Ge–S": 2.2, "Sr–S": 2.91}, "neighbours": {"Sr1": "6 S (2 at 2.92 and 4 at 3.01 Å) [SrS₆ octahedron, angles 74 to 106°]", "Sr2": "6 S (1 at 2.91, 3 at 3.00 and 2 at 3.01 Å) [SrS₆ octahedron, angles 71 to 120°]", "Ge": "4 S (1 at 2.20 and 3 at 2.23 Å) [GeS₄ tetrahedron, angles 104 to 114°]", "S1": "1 Ge at 2.23 Å and 3 Sr (1 at 2.91 and 2 at 2.92 Å)", "S2": "1 Ge at 2.20 Å and 3 Sr (1 at 3.00 and 2 at 3.01 Å)", "S3": "1 Ge at 2.23 Å and 3 Sr (1 at 3.00 and 2 at 3.01 Å)"}, "shortest_distances_of_other_pairs_Å": {"Sr–Ge": 3.68}, "lowest_mixture_of_other_formulas": [{"formula": "SrGe2S5", "space_group": "Fd-3m", "share_of_atoms": 0.571, "formation_energy_eV_per_atom": -0.945, "structure_is_by_analogy": true}, {"formula": "SrS", "space_group": "Fm-3m", "share_of_atoms": 0.429, "formation_energy_eV_per_atom": -2.489, "structure_is_from": "the Materials Project"}], "energy_above_that_mixture_meV_per_atom": -25}, "measured": ["Measured on Sr2GeS4 (monoclinic, P21/m): density 3.51 g/cm³.", "Measured on Sr2GeS4 (monoclinic, P21/m): density 3.56 g/cm³ (calculated from X-ray cell)."], "structure": {"cell": {"a": 14.098, "b": 8.725, "c": 6.47}, "sites": [["Sr", "4a", 0, 0, 0], ["Sr", "4c", 0.223, 0.25, 0.4736], ["Ge", "4c", 0.4042, 0.25, 0.9071], ["S", "4c", 0.051, 0.25, 0.7221], ["S", "4c", 0.4089, 0.25, 0.247], ["S", "8d", 0.1706, 0.5491, 0.2709]], "relaxed_in": "r²SCAN+rVV10", "before_relaxation": {"source": "a calculated one from the Open Quantum Materials Database", "space_group": "Pnma", "cell": {"a": 14.353, "b": 8.735, "c": 6.525}, "sites": [["Sr", "4a", 0, 0, 0], ["Sr", "4c", 0.2236, 0.25, 0.4776], ["Ge", "4c", 0.4044, 0.25, 0.9075], ["S", "4c", 0.0503, 0.25, 0.7202], ["S", "4c", 0.4066, 0.25, 0.2485], ["S", "8d", 0.1689, 0.548, 0.268]]}}, "notes_on_the_results": {"notes": ["Through its 6 S, Sr1 shares edges with 4 Sr and 2 Ge, and corners with 4 Sr (Sr–S–Sr 109 to 123°) and 2 Ge. Through its 6 S, Sr2 shares edges with 2 Sr and 1 Ge, and corners with 8 Sr (Sr–S–Sr 109 to 131°) and 4 Ge. Through its 4 S, Ge shares edges with 3 Sr, and corners with 6 Sr.", "The formation energy is relative to fcc Sr (ferromagnetic in r²SCAN+rVV10, unlike the real metal; the moments lower that metal by about 8 meV per Sr atom), diamond Ge and orthorhombic S₈.", "The crystal lies 23 meV per atom above another structure of this formula, one from the Materials Project in space group P2_1/m. That structure has a formation energy of −1.655 eV per atom and 24.8 Å³ per atom, and is listed with 14 atoms in its primitive cell. On its own mesh of k-points, that structure's gap is 2.8 eV in r²SCAN+rVV10. The Materials Project or the COD lists a sample in that space group.", "The relaxed crystal is itself among the listed phases, one built by analogy with a form of Ca₂GeS₄.", "No moments survive from a start with parallel spins.", "The band gap is direct, at a point near k = (0, 0, 0.45). Here k is in the reciprocal axes of the conventional cell."], "on_the_method": {"known_error": "On compounds with a large volume per atom in our tests, it missed measured formation enthalpies by 0.06 eV per atom and volumes by 1.7% on average. Its competing phases and elements may have used any of our builds. Put on one zero, their energies agreed within 0.13 meV per atom in nine of ten, but about one magnetic run in fifty ended in another state."}}, "run_times": {"relaxation_and_ground_state": ["The learned potential PET-MAD, first guess at the structure, which DFT may not use (28 atoms): 20 s on 4 vCPUs (AMD EPYC).", "r²SCAN+rVV10 single point, 2 runs (28 atoms): 12 s (12 k-points, spin-polarised) and 12 s (48 k-points) on 16 vCPUs (AMD EPYC).", "r²SCAN+rVV10 relaxation (28 atoms, 12 k-points, 5 steps): 15 s on 16 vCPUs (AMD EPYC).", "r²SCAN+rVV10 single point with band energies, 3 runs (28 atoms, 12 k-points): from 15 s (bands at 24 k-points) to 27 s (bands at 80 k-points) on 16 vCPUs (AMD EPYC), summing to 60 s.", "Together these used 28 vCPU-minutes."]}}